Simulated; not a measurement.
{"material": "Fd-3m NdMg₂(111) on Fm-3m NiSi₂(110)", "family": "joints between two conductors", "design": {"substrate": "NiSi2", "film": "NdMg2", "fit": 1}, "method": "One abrupt interface between two stoichiometric slabs in vacuum, at 0 K, with the film strained to the substrate. Indices are on the axes of each space group's standard setting. Each crystal was relaxed beforehand in r²SCAN+rVV10 in VASP. The learned potential PET-MAD ranked its faces and endings, and with D3 chose the arrangement, and but for magnetic metals and some other magnets set the film's thinning and inner displacements and each slab's far face, which DFT holds as they are. r²SCAN+rVV10 in our DFT code (PAW, 480 eV, dipole correction) relaxed up to 6 Å on each side of the interface, and the same atoms of each slab alone, for up to three pairs of endings. The values are those of the pair with the highest work of separation less the cost of its two cuts, which is the potential's less what the bare slabs gain in DFT.", "check_against_measurements": {"summary": "The works were compared with published values for 30 pairs. The 6 pairs of solid elements, whose values rest on estimated surface energies, were 0.27 J/m² off (root mean square), but the 24 of a metal on a carbide, nitride or boride, mostly measured as liquid drops and then raised by 28% (the median by which the solid metals' calculated surface energies exceed their liquids' measured surface tensions), were 1.3 J/m² too high on average, and their differences hardly beat predicting none (1.15 against 1.26 J/m²). The work functions of 41 faces, nearly all of elements, were 0.31 eV off, and 0.11 eV too low on average. Works between other compounds, and the distance, are unchecked. About a fifth of the library was added after this comparison: most of its magnets, ordered alloys and semimetals, every crystal of over 24 atoms, and those with Pr, Nd or a noble gas.", "properties": {"work of separation": {"bar": "missed, with an error in a change of 1.18 J/m², against a bar of 0.45 and 1.44 for predicting no change", "least_change_taken_as_resolved": "1.45 J/m²"}, "contact potential": {"bar": "missed, with an error in a change of 0.41 eV, against a bar of 0.30 and 0.82 for predicting no change", "least_change_taken_as_resolved": "0.45 eV"}}}, "warnings": ["The 4f electrons of Nd are held in the core, as for a trivalent atom, by pslibrary's PAW files with an added f projector that was set by agreement with VASP.", "Nothing tests how far the two crystals would react in time, or whether this interface could be grown. Other faces, endings or oxygen contents can give very different values."], "caution": "Some of these results are doubtful; see the notes after them.", "substrate": {"formula": "NiSi2", "space_group": "Fm-3m", "lattice_lengths_A": [5.375, 5.375, 5.375], "face": "(110)", "cells_in_the_ending": 1, "outer_planes_before_relaxing": "NiSi₂, NiSi₂ at 1.9 Å", "on_the_relaxed_bare_face": "each element's outermost atom lies at a depth of 0.0 Å for Si and 0.1 Å for Ni", "bare_work_function_eV": 4.73}, "film": {"formula": "NdMg2", "space_group": "Fd-3m", "lattice_lengths_A": [8.653, 8.653, 8.653], "face": "(111)", "cells_in_the_ending": 1, "outer_planes_before_relaxing": "Nd, Mg at 0.6 Å, Nd at 1.2 Å", "on_the_relaxed_bare_face": "each element's outermost atom lies at a depth of 0.0 Å for Nd and 0.3 Å for Mg", "note": "The lattice lengths are the unstrained crystal's, and the bare levels the strained film's.", "bare_work_function_eV": 3.29}, "fit": "5 cells of NdMg₂(111) on 8 of NiSi₂(110), with [1-21] along [001], in 163.4 Å² and 258 atoms; the film is strained by +1.4% and −0.6% in the plane and −0.4% along its normal", "values": {"work_of_separation_J_per_m2": 2.79, "shortest_distance_across_A": 2.59, "contact_potential_eV": -1.44}, "standard_errors": {}, "definitions": {"work_of_separation_J_per_m2": "The energy to part the interface into two relaxed slabs, with the film still strained.", "shortest_distance_across_A": "The shortest distance between an atom of the substrate and one of the film.", "contact_potential_eV": "The film's work function less the substrate's, on the bare faces that join."}, "search": ["the learned potential PET-MAD, with D3's dispersion, relaxed 32 placings of 2 pairs of endings, and has a work of separation of 2.64 J/m² for this one", "NiSi₂ ends, before relaxing and in one cell of its face, in NiSi₂, NiSi₂ at 1.9 Å", "NdMg₂ ends, before relaxing and in one cell of its face, in Nd, Mg at 0.6 Å, Nd at 1.2 Å", "the potential has no spin, and was given La in place of Nd"], "other_endings": ["in the same DFT with NdMg₂ ending in Mg₃, Nd at 1.9 Å, Mg at 2.5 Å, which ranks 0.62 J/m² behind: contact potential −0.86 eV and work of separation 2.17 J/m², with a bare work function of 3.87 eV for NdMg₂ and Mg–Ni nearest across (its joined cell's furthest atom, of Nd, moved 0.92 Å)"], "bonding": "shortest distance across 2.59 Å (Mg–Si, the film's atom first); contacts within 1.17 times their covalent radii and 0.7 Å of both atoms' shortest: Mg–Si 4.9 per nm² at 2.59–2.83 Å, Mg–Ni 4.3 per nm² at 2.67–3.06 Å, Nd–Si 18.4 per nm² at 2.86–3.40 Å, Nd–Ni 9.2 per nm² at 2.95–3.33 Å", "structure": {"cell_A": [[0.0, 10.749, 0.0], [-15.201, -5.375, 0.0], [0.0, 0.0, 40.32]], "symbols": "Ni Si Si Ni Si Si Ni Si Si Ni Si Si Ni Si Si Ni Si Si Ni Si Si Ni Si Si Ni Si Si Ni Si Si Ni Si Si Ni Si Si Ni Si Si Ni Si Si Ni Si Si Ni Si Si Ni Si Si Ni Si Si Ni Si Si Ni Si Si Ni Si Si Ni Si Si Ni Si Si Ni Si Si Ni Si Si Ni Si Si Ni Si Si Ni Si Si Ni Si Si Ni Si Si Ni Si Si Ni Si Si Ni Si Si Ni Si Si Ni Si Si Ni Si Si Ni Si Si Ni Si Si Ni Si Si Ni Si Si Ni Si Si Ni Si Si Ni Si Si Ni Si Si Ni Si Si Ni Si Si Ni Si Si Ni Si Si Ni Si Si Ni Si Si Ni Si Si Ni Si Si Ni Si Si Ni Si Si Ni Si Si Ni Si Si Mg Mg Mg Nd Mg Nd Mg Mg Mg Nd Mg Nd Mg Mg Mg Nd Mg Nd Mg Mg Mg Nd Mg Nd Mg Mg Mg Nd Mg Nd Mg Mg Mg Nd Mg Nd Mg Mg Mg Nd Mg Nd Mg Mg Mg Nd Mg Nd Mg Mg Mg Nd Mg Nd Mg Mg Mg Nd Mg Nd Mg Mg Mg Nd Mg Nd Mg Mg Mg Nd Mg Nd Mg Mg Mg Nd Mg Nd Mg Mg Mg Nd Mg Nd Mg Mg Mg Nd Mg Nd", "substrate_atoms": 168, "positions_from_the_learned_potential_A": [[-11.4, 0.0, 7.12], [-9.5, 1.43, 7.01], [-9.5, 3.95, 7.0], [-9.5, 2.69, 9.05], [-11.4, 4.03, 8.9], [-11.4, 1.35, 8.9], [-11.4, 0.0, 10.85], [-9.5, 1.33, 10.85], [-9.5, 4.05, 10.85], [-9.5, 2.69, 12.73], [-11.4, 4.03, 12.73], [-11.4, 1.34, 12.73], [-11.4, 0.01, 14.6], [-9.5, 1.35, 14.63], [-9.5, 4.04, 14.63], [-9.52, 2.71, 16.51], [-11.4, 4.07, 16.58], [-11.4, 1.36, 16.49], [-11.4, -0.08, 18.22], [-9.6, 1.29, 18.44], [-9.54, 4.08, 18.49], [-11.4, 5.38, 7.12], [-9.5, 6.8, 7.01], [-9.5, -1.42, 7.0], [-9.5, -2.68, 9.05], [-11.4, -1.35, 8.9], [-11.4, -4.02, 8.9], [-11.4, 5.38, 10.85], [-9.5, 6.7, 10.85], [-9.5, -1.33, 10.85], [-9.5, -2.69, 12.73], [-11.4, -1.34, 12.73], [-11.4, -4.03, 12.73], [-11.4, 5.38, 14.63], [-9.49, 6.7, 14.61], [-9.5, -1.34, 14.61], [-9.46, -2.7, 16.46], [-11.4, -1.4, 16.43], [-11.4, -4.01, 16.52], [-11.4, 5.47, 18.4], [-9.42, 6.72, 18.4], [-9.5, -1.31, 18.39], [-7.6, 0.0, 7.12], [-5.7, 1.43, 7.01], [-5.7, 3.95, 7.0], [-5.7, 2.69, 9.05], [-7.6, 4.03, 8.9], [-7.6, 1.35, 8.9], [-7.6, 0.0, 10.85], [-5.7, 1.33, 10.85], [-5.7, 4.05, 10.85], [-5.7, 2.69, 12.73], [-7.6, 4.03, 12.73], [-7.6, 1.34, 12.73], [-7.61, 0.0, 14.62], [-5.69, 1.32, 14.6], [-5.69, 4.03, 14.61], [-5.67, 2.65, 16.43], [-7.58, 4.0, 16.49], [-7.61, 1.35, 16.52], [-7.59, 0.04, 18.37], [-5.66, 1.33, 18.43], [-5.69, 3.94, 18.36], [-7.6, 5.38, 7.12], [-5.7, 6.8, 7.01], [-5.7, -1.42, 7.0], [-5.7, 8.06, 9.05], [-7.6, -1.35, 8.9], [-7.6, 6.73, 8.9], [-7.6, 5.38, 10.85], [-5.7, 6.7, 10.85], [-5.7, -1.33, 10.85], [-5.7, 8.06, 12.73], [-7.6, -1.34, 12.73], [-7.6, 6.72, 12.73], [-7.59, 5.37, 14.61], [-5.69, 6.71, 14.63], [-5.7, -1.34, 14.63], [-5.71, 8.07, 16.51], [-7.59, -1.32, 16.55], [-7.59, 6.69, 16.54], [-7.57, 5.29, 18.35], [-5.78, 6.72, 18.44], [-5.76, -1.34, 18.51], [-3.8, 0.0, 7.12], [-1.9, 1.43, 7.01], [-1.9, 3.95, 7.0], [-1.9, 2.69, 9.05], [-3.8, 4.03, 8.9], [-3.8, 1.35, 8.9], [-3.8, 0.0, 10.85], [-1.9, 1.33, 10.85], [-1.9, 4.05, 10.85], [-1.9, 2.69, 12.73], [-3.8, 4.03, 12.73], [-3.8, 1.34, 12.73], [-3.8, -0.01, 14.62], [-1.91, 1.34, 14.63], [-1.9, 4.03, 14.63], [-1.89, 2.69, 16.5], [-3.79, 4.04, 16.55], [-3.78, 1.31, 16.56], [-3.77, -0.03, 18.43], [-1.81, 1.34, 18.44], [-1.83, 4.03, 18.51], [-3.8, 5.38, 7.12], [-1.9, 6.8, 7.01], [-1.9, 9.33, 7.0], [-1.9, 8.06, 9.05], [-3.8, 9.4, 8.9], [-3.8, 6.73, 8.9], [-3.8, 5.38, 10.85], [-1.9, 6.7, 10.85], [-1.9, 9.42, 10.85], [-1.9, 8.06, 12.73], [-3.8, -1.34, 12.73], [-3.8, 6.72, 12.73], [-3.81, 5.37, 14.61], [-1.9, 6.69, 14.6], [-1.91, 9.4, 14.61], [-1.93, 8.02, 16.43], [-3.81, -1.34, 16.55], [-3.82, 6.68, 16.55], [-3.82, 5.35, 18.42], [-1.93, 6.7, 18.43], [-1.9, 9.31, 18.36], [-15.2, -5.37, 7.12], [-13.3, -3.95, 7.01], [-13.3, -1.42, 7.0], [-13.3, -2.68, 9.05], [-15.2, -1.35, 8.9], [-15.2, -4.02, 8.9], [-0.0, 0.0, 10.85], [-13.3, -4.04, 10.85], [-13.3, -1.33, 10.85], [-13.3, -2.69, 12.73], [-15.2, -1.34, 12.73], [0.0, 1.34, 12.73], [-0.01, -0.0, 14.61], [-13.31, -4.05, 14.61], [-13.31, -1.34, 14.61], [-13.34, -2.7, 16.46], [-0.01, 4.05, 16.55], [-0.01, 1.31, 16.53], [-0.03, 10.66, 18.35], [-13.38, -4.02, 18.4], [-13.3, -1.31, 18.39], [-15.2, 0.0, 7.12], [-13.3, 1.43, 7.01], [-13.3, 3.95, 7.0], [-13.3, 2.69, 9.05], [-15.2, 4.03, 8.9], [-15.2, 1.35, 8.9], [-0.0, 5.38, 10.85], [-13.3, 1.33, 10.85], [-13.3, 4.05, 10.85], [-13.3, 2.69, 12.73], [-15.2, 4.03, 12.73], [0.0, 6.72, 12.73], [-15.2, 0.0, 14.62], [-13.3, 1.35, 14.63], [-13.3, 4.04, 14.63], [-13.29, 2.71, 16.51], [-0.02, 9.37, 16.49], [-15.19, 1.35, 16.52], [-0.01, 5.42, 18.37], [-13.21, 1.3, 18.44], [-13.26, 4.08, 18.5], [-6.84, -0.31, 33.31], [-3.81, -0.32, 33.31], [-5.32, 2.36, 33.32], [-2.28, 2.37, 31.5], [-5.31, 0.57, 30.84], [-8.35, -1.23, 30.3], [-3.79, 1.47, 28.35], [-6.83, 1.47, 28.35], [-5.31, -1.22, 28.35], [-8.35, -1.21, 26.49], [-2.27, 2.36, 25.86], [-5.36, 0.58, 25.23], [-0.77, 3.15, 23.27], [-3.83, 3.31, 23.58], [-2.37, 0.6, 23.39], [-5.4, 0.33, 21.34], [-2.02, -0.21, 20.65], [-3.58, 2.63, 20.47], [-12.92, -0.31, 33.31], [-9.89, -0.32, 33.31], [-11.4, 2.36, 33.32], [-8.36, 2.37, 31.5], [-11.39, 0.57, 30.84], [-14.43, -1.23, 30.3], [-9.87, 1.47, 28.35], [-12.91, 1.47, 28.35], [-11.39, -1.22, 28.35], [-14.43, -1.21, 26.49], [-8.35, 2.36, 25.86], [-11.39, 0.54, 25.21], [-6.74, 3.35, 23.34], [-9.87, 3.21, 23.28], [-8.36, 0.53, 23.31], [-11.4, 0.54, 21.09], [-8.11, -1.35, 20.66], [-7.82, 2.54, 20.39], [-9.88, 5.06, 33.31], [-6.85, 5.06, 33.31], [-8.36, 7.73, 33.32], [-5.32, 7.75, 31.5], [-8.35, 5.95, 30.84], [-11.39, 4.14, 30.3], [-6.83, 6.84, 28.35], [-9.87, 6.84, 28.35], [-8.35, 4.16, 28.35], [-11.39, 4.17, 26.49], [-5.31, 7.74, 25.86], [-8.34, 5.9, 25.22], [-3.75, 8.67, 23.58], [-6.81, -2.22, 23.26], [-5.22, 5.97, 23.39], [-8.68, 5.94, 21.23], [-5.58, 5.16, 20.65], [-4.02, 8.0, 20.47], [-3.8, 5.06, 33.31], [-0.77, 5.06, 33.31], [-2.28, 7.73, 33.32], [-14.44, 2.37, 31.5], [-2.27, 5.95, 30.84], [-5.31, 4.14, 30.3], [-0.75, 6.84, 28.35], [-3.79, 6.84, 28.35], [-2.27, 4.16, 28.35], [-5.31, 4.17, 26.49], [-14.43, 2.36, 25.86], [-2.22, 5.95, 25.24], [-12.91, 3.21, 23.28], [-0.83, 8.73, 23.35], [-14.42, 0.53, 23.31], [-2.19, 5.71, 21.34], [-14.68, -1.34, 20.67], [-14.98, 2.54, 20.4], [-0.76, 10.43, 33.31], [-12.93, 5.06, 33.31], [-14.44, -3.02, 33.32], [-11.4, -3.0, 31.5], [-14.43, -4.8, 30.84], [-2.27, 9.52, 30.3], [-12.91, -3.91, 28.35], [-0.75, 1.47, 28.35], [-14.43, 4.16, 28.35], [-2.27, 9.54, 26.49], [-11.39, -3.01, 25.86], [-14.44, -4.84, 25.23], [-9.84, -2.1, 23.33], [-12.94, -2.1, 23.33], [-11.39, 5.9, 23.38], [-14.12, -4.81, 21.22], [-11.39, 3.97, 20.64], [-11.4, -2.76, 20.34]], "relaxed_positions_A": [[-11.4, 0.0, 7.12], [-9.5, 1.43, 7.01], [-9.5, 3.95, 7.0], [-9.5, 2.69, 9.05], [-11.4, 4.03, 8.9], [-11.4, 1.35, 8.9], [-11.4, 0.0, 10.85], [-9.5, 1.33, 10.85], [-9.5, 4.05, 10.85], [-9.5, 2.69, 12.73], [-11.4, 4.03, 12.73], [-11.4, 1.34, 12.73], [-11.4, -0.0, 14.59], [-9.51, 1.36, 14.64], [-9.5, 4.03, 14.64], [-9.52, 2.71, 16.52], [-11.4, 4.07, 16.57], [-11.4, 1.36, 16.5], [-11.4, -0.05, 18.23], [-9.61, 1.31, 18.47], [-9.54, 4.1, 18.48], [-11.4, 5.38, 7.12], [-9.5, 6.8, 7.01], [-9.5, -1.42, 7.0], [-9.5, -2.68, 9.05], [-11.4, -1.35, 8.9], [-11.4, -4.02, 8.9], [-11.4, 5.38, 10.85], [-9.5, 6.7, 10.85], [-9.5, -1.33, 10.85], [-9.5, -2.69, 12.73], [-11.4, -1.34, 12.73], [-11.4, -4.03, 12.73], [-11.4, 5.38, 14.62], [-9.48, 6.71, 14.63], [-9.49, -1.35, 14.63], [-9.46, -2.7, 16.48], [-11.4, -1.39, 16.45], [-11.4, -4.01, 16.53], [-11.4, 5.44, 18.37], [-9.42, 6.7, 18.4], [-9.51, -1.27, 18.38], [-7.6, 0.0, 7.12], [-5.7, 1.43, 7.01], [-5.7, 3.95, 7.0], [-5.7, 2.69, 9.05], [-7.6, 4.03, 8.9], [-7.6, 1.35, 8.9], [-7.6, 0.0, 10.85], [-5.7, 1.33, 10.85], [-5.7, 4.05, 10.85], [-5.7, 2.69, 12.73], [-7.6, 4.03, 12.73], [-7.6, 1.34, 12.73], [-7.61, 0.01, 14.62], [-5.69, 1.33, 14.62], [-5.69, 4.01, 14.63], [-5.67, 2.65, 16.48], [-7.59, 4.0, 16.52], [-7.61, 1.36, 16.55], [-7.6, 0.05, 18.4], [-5.67, 1.32, 18.45], [-5.69, 3.96, 18.39], [-7.6, 5.38, 7.12], [-5.7, 6.8, 7.01], [-5.7, -1.42, 7.0], [-5.7, 8.06, 9.05], [-7.6, -1.35, 8.9], [-7.6, 6.73, 8.9], [-7.6, 5.38, 10.85], [-5.7, 6.7, 10.85], [-5.7, -1.33, 10.85], [-5.7, 8.06, 12.73], [-7.6, -1.34, 12.73], [-7.6, 6.72, 12.73], [-7.59, 5.36, 14.61], [-5.7, 6.73, 14.64], [-5.7, -1.35, 14.65], [-5.72, 8.06, 16.53], [-7.59, -1.31, 16.57], [-7.59, 6.68, 16.55], [-7.57, 5.3, 18.37], [-5.77, 6.7, 18.45], [-5.78, -1.34, 18.52], [-3.8, 0.0, 7.12], [-1.9, 1.43, 7.01], [-1.9, 3.95, 7.0], [-1.9, 2.69, 9.05], [-3.8, 4.03, 8.9], [-3.8, 1.35, 8.9], [-3.8, 0.0, 10.85], [-1.9, 1.33, 10.85], [-1.9, 4.05, 10.85], [-1.9, 2.69, 12.73], [-3.8, 4.03, 12.73], [-3.8, 1.34, 12.73], [-3.79, -0.01, 14.62], [-1.9, 1.35, 14.64], [-1.89, 4.02, 14.65], [-1.87, 2.69, 16.53], [-3.78, 4.03, 16.57], [-3.77, 1.3, 16.58], [-3.79, -0.04, 18.44], [-1.82, 1.33, 18.45], [-1.81, 4.04, 18.52], [-3.8, 5.38, 7.12], [-1.9, 6.8, 7.01], [-1.9, 9.33, 7.0], [-1.9, 8.06, 9.05], [-3.8, 9.4, 8.9], [-3.8, 6.73, 8.9], [-3.8, 5.38, 10.85], [-1.9, 6.7, 10.85], [-1.9, 9.42, 10.85], [-1.9, 8.06, 12.73], [-3.8, -1.34, 12.73], [-3.8, 6.72, 12.73], [-3.81, 5.37, 14.62], [-1.91, 6.71, 14.62], [-1.91, 9.39, 14.63], [-1.93, 8.02, 16.47], [-3.82, -1.34, 16.57], [-3.83, 6.68, 16.58], [-3.8, 5.34, 18.45], [-1.92, 6.7, 18.45], [-1.91, 9.33, 18.39], [-15.2, -5.37, 7.12], [-13.3, -3.95, 7.01], [-13.3, -1.42, 7.0], [-13.3, -2.68, 9.05], [-15.2, -1.35, 8.9], [-15.2, -4.02, 8.9], [-0.0, 0.0, 10.85], [-13.3, -4.04, 10.85], [-13.3, -1.33, 10.85], [-13.3, -2.69, 12.73], [-15.2, -1.34, 12.73], [0.0, 1.34, 12.73], [-0.01, -0.01, 14.61], [-13.32, -4.04, 14.62], [-13.31, -1.35, 14.63], [-13.34, -2.7, 16.48], [-0.0, 4.06, 16.56], [-0.01, 1.3, 16.55], [-0.03, 10.67, 18.37], [-13.38, -4.05, 18.4], [-13.29, -1.27, 18.38], [-15.2, 0.0, 7.12], [-13.3, 1.43, 7.01], [-13.3, 3.95, 7.0], [-13.3, 2.69, 9.05], [-15.2, 4.03, 8.9], [-15.2, 1.35, 8.9], [-0.0, 5.38, 10.85], [-13.3, 1.33, 10.85], [-13.3, 4.05, 10.85], [-13.3, 2.69, 12.73], [-15.2, 4.03, 12.73], [0.0, 6.72, 12.73], [-15.2, 0.01, 14.62], [-13.3, 1.36, 14.64], [-13.3, 4.03, 14.64], [-13.28, 2.71, 16.52], [-0.01, 9.37, 16.52], [-15.19, 1.35, 16.55], [0.01, 5.42, 18.4], [-13.19, 1.31, 18.47], [-13.25, 4.1, 18.49], [-6.84, -0.33, 33.21], [-3.81, -0.33, 33.21], [-5.33, 2.34, 33.22], [-2.29, 2.35, 31.41], [-5.32, 0.55, 30.75], [-8.36, -1.25, 30.2], [-3.79, 1.45, 28.26], [-6.84, 1.45, 28.26], [-5.32, -1.24, 28.26], [-8.35, -1.22, 26.4], [-2.27, 2.35, 25.77], [-5.36, 0.63, 25.17], [-0.77, 3.15, 23.2], [-3.83, 3.34, 23.48], [-2.39, 0.63, 23.35], [-5.44, 0.19, 21.27], [-2.01, -0.22, 20.68], [-3.59, 2.64, 20.34], [-12.92, -0.33, 33.21], [-9.89, -0.33, 33.21], [-11.41, 2.34, 33.22], [-8.37, 2.35, 31.41], [-11.4, 0.55, 30.75], [-14.44, -1.25, 30.2], [-9.87, 1.45, 28.26], [-12.92, 1.45, 28.26], [-11.4, -1.24, 28.26], [-14.43, -1.22, 26.4], [-8.35, 2.35, 25.77], [-11.39, 0.55, 25.11], [-6.75, 3.33, 23.27], [-9.86, 3.23, 23.2], [-8.35, 0.56, 23.21], [-11.39, 0.65, 21.09], [-8.18, -1.34, 20.65], [-7.8, 2.59, 20.28], [-9.88, 5.04, 33.21], [-6.85, 5.04, 33.21], [-8.37, 7.71, 33.22], [-5.33, 7.73, 31.41], [-8.36, 5.93, 30.75], [-11.4, 4.13, 30.2], [-6.83, 6.82, 28.26], [-9.88, 6.83, 28.26], [-8.36, 4.14, 28.26], [-11.39, 4.15, 26.4], [-5.31, 7.72, 25.77], [-8.33, 5.91, 25.16], [-3.75, 8.71, 23.48], [-6.82, -2.22, 23.2], [-5.2, 6.0, 23.35], [-8.68, 5.94, 21.21], [-5.58, 5.15, 20.68], [-4.02, 8.01, 20.34], [-3.8, 5.04, 33.21], [-0.77, 5.04, 33.21], [-2.29, 7.71, 33.22], [-14.45, 2.35, 31.41], [-2.28, 5.93, 30.75], [-5.32, 4.13, 30.2], [-0.75, 6.82, 28.26], [-3.8, 6.83, 28.26], [-2.28, 4.14, 28.26], [-5.31, 4.15, 26.4], [-14.44, 2.35, 25.77], [-2.23, 6.01, 25.17], [-12.93, 3.22, 23.2], [-0.83, 8.71, 23.27], [-14.44, 0.55, 23.21], [-2.14, 5.57, 21.27], [-14.61, -1.34, 20.65], [-15.0, 2.58, 20.28], [-0.76, 10.42, 33.21], [-12.93, 5.04, 33.21], [-14.45, -3.04, 33.22], [-11.41, -3.02, 31.41], [-14.44, -4.82, 30.75], [-2.28, 9.5, 30.2], [-12.91, -3.93, 28.26], [-0.76, 1.45, 28.26], [-14.44, 4.14, 28.26], [-2.27, 9.52, 26.4], [-11.4, -3.03, 25.77], [-14.46, -4.83, 25.16], [-9.86, -2.1, 23.22], [-12.93, -2.1, 23.23], [-11.39, 5.92, 23.29], [-14.1, -4.82, 21.2], [-11.39, 4.0, 20.62], [-11.4, -2.75, 20.17]], "largest_force_eV_per_A": 0.068}, "notes_on_the_results": {"warnings": ["The joined cell has rearranged, moving an atom of Nd in NdMg₂ by 1.4 Å, and another search could end elsewhere."]}, "run_times": ["structure search with the learned potential PET-MAD and D3 (258 atoms): 859 s on 16 vCPUs (AMD EPYC).", "r²SCAN+rVV10 relaxation of a slab in our DFT code, 5 runs (90 to 258 atoms): 69 to 1,490 s each on 16 vCPUs (AMD EPYC, Intel Xeon).", "r²SCAN+rVV10 single point of a slab in our DFT code, 5 runs (90 to 258 atoms): 34 to 1,281 s each on 16 vCPUs (AMD EPYC)."]}